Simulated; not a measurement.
{"formula": "Cu5ZnO8", "space_group": "F-43m", "property": "magnetic ground state among collinear orders", "method": {"name": "r²SCAN", "program": "dft", "known_error": "On insulators without a U in our tests, it told rightly whether a magnet has a net moment or is an antiferromagnet in 124 of 135, missed measured ordered moments by 0.4 μB on average, and gave an order to 9 of 22 that really have none. Its competing phases and elements may have used one too. Put on one zero, their energies agreed within 0.13 meV per atom in nine of ten, but about one magnetic run in fifty ended in another state."}, "notes": ["The moments are spins alone, and a site's is that within a sphere whose radius is about 0.4 of its atom's shortest bond.", "A label such as Cu1 counts that element's sites, in the structure's order."], "caution": "Some of these results are doubtful; see the notes after them.", "values": {"magnetic_order": "antiferromagnetic", "kind_of_order_is_decided_in_this_method": true, "net_moment_μB_per_formula_unit": 0.0, "site_moments_μB": {"Cu1": [0.67, -0.67], "Cu2": [0.96, -0.96], "O1": [0.4, -0.4], "O2": [0.27, -0.27]}, "list_of_orders": [{"order": "the ground state's order (spins opposed in 1/3 of the Cu2–Cu2 pairs at 2.91 Å and 1/3 of the Cu1–Cu2 pairs at 3.42 Å)", "energy_meV_per_magnetic_atom": -26}, {"order": "spins opposed in 1/3 of the Cu2–Cu2 pairs at 2.91 Å and 2/3 of the Cu1–Cu2 pairs at 3.42 Å", "energy_meV_per_magnetic_atom": -6.2}, {"order": "parallel spins (1.0 μB on only 4/5 of the Cu)", "energy_meV_per_magnetic_atom": 0}]}, "structure": {"cell": {"a": 8.244}, "sites": [["Cu", "4a", 0, 0, 0], ["Cu", "16e", 0.6246, 0.6246, 0.6246], ["Zn", "4c", 0.25, 0.25, 0.25], ["O", "16e", 0.3858, 0.3858, 0.3858], ["O", "16e", 0.8652, 0.8652, 0.8652]], "relaxed_in": "r²SCAN", "starting_structure": "a calculated one from the Alexandria database"}, "ground_state": {"method": "r²SCAN", "program": "dft", "energy_above_hull_meV_per_atom": 21}, "notes_on_the_results": {"notes": ["By their coarse meshes of k-points, the list's energies can be several meV off.", "Spins are parallel out to 2.90 Å, and opposed in 2/3 of the Cu2–Cu2 pairs at 2.92 Å and in 1/3 of the Cu1–Cu2 pairs at 3.42 Å. The spins form (100) layers 1.0 to 2.1 Å apart, three up and three down.", "This is the lowest state found from 12 collinear starts. The list's distances and energies, per Cu, are from rougher runs with fewer k-points, on the structure relaxed from parallel spins. With the two compared states relaxed and with the full k-points, this state lies 36 meV per Cu below parallel spins. The list leaves out further states, from +5.7 up.", "In its magnetic order, a distortion strains the crystal by up to 2.3% and shifts atoms by up to 0.04 Å, which is averaged out in the structure that is given. Before that averaging, Cu2 has 6 O (1 at 1.95 and 5 at 1.99 Å).", "Without a U, the gap in r²SCAN of a compound with moments on an open d shell can be several times too narrow."]}}